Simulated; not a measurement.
{"formula": "Cs2KZnF6", "space_group": "Fm-3m", "property": "magnetic ground state among collinear orders", "method": {"name": "r²SCAN", "program": "dft", "known_error": "On oxides and halides that come out as metals without a U in our tests, it told rightly whether a magnet has a net moment or is an antiferromagnet in 25 of 44, and gave moments to 32 of 38 that have no magnetic order. Its competing phases and elements may have used any of our builds. Put on one zero, their energies agreed within 0.13 meV per atom in nine of ten, but about one magnetic run in fifty ended in another state."}, "notes": ["The moments are spins alone, and a site's is that within a sphere whose radius is about 0.4 of its atom's shortest bond.", "Without a U, r²SCAN can turn an insulating oxide or halide with moments into a metal.", "r²SCAN can give a metal moments that are too large, or that the real one lacks, and can choose the wrong order."], "caution": "Some of these results are doubtful; see the notes after them.", "structure": {"cell": {"a": 9.001}, "sites": [["Cs", "8c", 0.25, 0.25, 0.25], ["K", "4a", 0, 0, 0], ["Zn", "4b", 0.5, 0.5, 0.5], ["F", "24e", 0.2836, 0, 0]], "relaxed_in": "r²SCAN", "starting_structure": "a calculated one from the Alexandria database"}, "values": {"magnetic_order": "ferromagnetic", "kind_of_order_is_decided_in_this_method": false, "net_moment_μB_per_formula_unit": 1.0, "magnetisation_T": 0.064, "site_moments_μB": {"Zn": 0.27, "F": 0.12}, "spin_polarisation_at_fermi_level_percent": -100, "whole_band_gap_of_the_insulating_spin_eV": 7.47, "list_of_orders": [{"order": "parallel spins", "energy_meV_per_magnetic_atom": 0}, {"order": "spins opposed in 2/3 of the Zn–Zn pairs at 6.36 Å", "energy_meV_per_magnetic_atom": 2.3}, {"order": "spins opposed in 1/4 of the Zn–Zn pairs at 6.36 Å", "energy_meV_per_magnetic_atom": 11.5}, {"order": "spins opposed in half of the Zn–Zn pairs at 6.36 Å", "energy_meV_per_magnetic_atom": 29}]}, "ground_state": {"method": "r²SCAN", "program": "dft", "energy_above_hull_meV_per_atom": 0}, "notes_on_the_results": {"notes": ["By their coarse meshes of k-points, the list's energies can be several meV off.", "The polarisation is averaged over about 0.1 eV, and is negative since it favours the minority spin.", "The magnetic order is undecided, since the lowest states are too close to rank with confidence. One of them has opposed spins and no net moment, and the values are for another.", "This is the lowest state found from nine collinear starts. The list's distances and energies, per Zn, are from rougher runs with fewer k-points, on the structure relaxed from parallel spins. With the full k-points, and relaxed only where that promised a gain, the best other state lies 1.8 meV per Zn higher. The list leaves out the state without moments, which lies at +156.", "The Zn ions lie on a symmetry axis and, by a rough count from the net moment, may have their d level partly filled. Uniform strains that split it led to no clearly lower state, but no run started from a Jahn–Teller distortion that alternates from ion to ion. So r²SCAN could have missed a gap that needs such a distortion, or an order of the orbitals or charges.", "It is a half-metal, with its gap in the majority spin."]}}